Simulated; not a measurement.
{"formula": "Ca5Sn2As6", "space_group": "Pbam", "property": "point defect", "of": {"defect": "Ca on Sn's site"}, "method": {"name": "HSE06 supercell at one k-point, with the atoms held where r²SCAN+rVV10 left them after a search in PBEsol, and corrected for its size", "program": "VASP 6.6.1, with our DFT code for the band gap and the permittivities, and pydefect 0.10.1 for the correction", "known_error": "This sort of defect wasn't checked systematically, but donors' levels deeper than 0.1 eV were 0.3 eV from measured ones on average, and anion vacancies' 0.5 eV; it binds localised holes less deeply than our study in r²SCAN, by up to 2 eV in the widest gaps."}, "notes": ["Charges from 0 to −2 were calculated, in a supercell of 78 atoms whose images lie 11.8 Å apart. There, at one mean-value k-point, away from Γ, VASP relaxed nine defect structures with PBEsol, and then, with r²SCAN+rVV10, the best at each charge that the defect held. A relaxation stops, often at its first step in the second functional, once it is predicted to gain under 4 meV more in the first or 8 meV in the second, and that gain is counted. One that runs out of steps may have up to 50 meV left. The size correction (after Kumagai and Oba) uses a static permittivity of 18 to 21 by axis.", "VASP then ran HSE06 on four of the defect's structures and on the perfect cell, with the atoms held. Those are the states that were stable in r²SCAN or might become so, and the hybrid hasn't tested any other charge. The valence-band top is the perfect cell's highest level, moved by r²SCAN's step from its k-point to the true top, and the gap of 0.8 eV is HSE06's by our DFT code. These values leave out spin–orbit coupling, which hardly changes the ground state's gap.", "This Ca has no valence electron left to give once the defect's charge is −2, so at 0 the further holes are on the host's atoms. Only the nearest neighbours are listed, so longer bonds may be left out."], "caution": "The crystal's structure or ground state is in some doubt; see the notes after the results.", "values": {"host_band_gap_eV": 0.8, "stable_charges": [0, -2], "further_charges_may_be_stable": true, "transition_levels": [{"charges": "0/-2", "above_valence_band_eV": 0.36, "below_conduction_band_eV": 0.44}]}, "structure": {"cell": {"a": 11.806, "b": 13.577, "c": 4.124}, "sites": [["Ca", "2a", 0, 0, 0], ["Ca", "4g", 0.1234, 0.2396, 0], ["Ca", "4g", 0.128, 0.5656, 0], ["Sn", "4h", 0.2141, 0.8927, 0.5], ["As", "4g", 0.1259, 0.7982, 0], ["As", "4h", 0.0674, 0.3877, 0.5], ["As", "4h", 0.1693, 0.0808, 0.5]], "relaxed_in": "r²SCAN+rVV10", "starting_structure": "a calculated one from the Materials Project"}, "ground_state": {"method": "r²SCAN+rVV10", "program": "our DFT code", "energy_above_hull_meV_per_atom": 0, "magnetic_order": "none"}, "notes_on_the_results": {"notes": ["As the Fermi level rises through the gap, the defect's charge goes from 0 to −2. (0/−2) lies 0.36 eV above the valence-band top and 0.44 eV below the conduction-band bottom. It takes more than one electron at once, but there the charge −1 lies 0.05 eV higher, so near that a negative U isn't shown. No positive state was found to be stable in the gap.", "Counting from the valence-band top, the study from r²SCAN+rVV10's energies, in the same gap, has (0/−1) at 0.27 eV; (−1/−2) at 0.29 eV. That study's energy at a charge of −1 isn't plain r²SCAN's, whose self-interaction tends to spread a carrier. The trapped hole's energy is taken from its orbital, as calculated in the same structure without that carrier.", "At a charge of −2, it has 4 As at 2.78 Å, where Sn had 4 As at 2.58 to 2.64 Å. At a charge of 0, it has 4 As at 2.73 to 2.91 Å, where Sn had 4 As at 2.58 to 2.64 Å, and one As atom has moved 0.7 Å away from the defect's site, and two As have formed a bond of 2.52 Å.", "No run was made at a positive charge, since the search stops where PBEsol shows no level of the defect's own for more holes, so such a state isn't ruled out.", "The remaining notes are on the crystal's structure and ground state.", "At its size, the gap in r²SCAN+rVV10 is typically 20 to 40% too narrow, by our tests, and can be under half the real one."]}, "run_times": {"this_property": ["Our DFT code, r²SCAN single point (26 atoms, 20 k-points): 49 s on 4 vCPUs (AMD EPYC).", "Our DFT code, r²SCAN single point (26 atoms, 72 k-points): 22 s on 16 vCPUs (AMD EPYC).", "Our DFT code, r²SCAN single point with band energies, 2 runs (26 atoms, 40 k-points): 20 s (bands at 21 k-points) and 45 s (bands at 75 k-points) on 16 vCPUs (AMD EPYC).", "Our DFT code, HSE06 single point with band energies (26 atoms, 24 k-points, bands at 7 k-points): 7.2 min on 32 vCPUs (AMD EPYC).", "Our DFT code, r²SCAN single point with band energies (26 atoms, 32 k-points, bands at 4 k-points): 47 s on 4 vCPUs (AMD EPYC).", "Our DFT code, r²SCAN DFPT Γ-point phonons, permittivity and Born charges with their ground state (26 atoms, 72 k-points, further k-points of its own for the field's response): 9.7 min on 16 vCPUs (AMD EPYC).", "pydefect, finite-size charge corrections, 14 runs: 2 to 5 s each on 4 vCPUs, summing to 34 s.", "Its runs, timed or not, include those on the perfect crystal, and the semilocal search for the defect's structures."]}}